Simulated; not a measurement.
{"formula": "NbNi6Zn", "space_group": "P4/mmm", "property": "Bader charges", "method": {"name": "r²SCAN, with Bader's analysis of the density", "program": "our DFT code", "known_error": "In our tests on over 100 crystals, our DFT code's and VASP's mean charges of an element differed by 0.01 e in the median, and by about 0.3 e at most, in perchlorates, where our DFT code's match a calculation with all the electrons."}, "notes": ["Sites are numbered by element in the order of the structure's list, and are given only where an element's atoms differ by 0.05 e or more.", "A Bader charge is not an oxidation state: in a salt it's usually smaller, and in an alloy it also counts how the atoms share the space.", "Our own script averages the atoms' charges, and gives any maximum of the density on a bond between two like atoms of a non-metal or metalloid to those atoms.", "Electrons between the atoms, as in an electride, count as an atom's unless the density has a maximum there."], "caution": "The crystal's structure or ground state is in some doubt; see the notes after the results.", "structure": {"cell": {"a": 3.613, "c": 7.038}, "sites": [["Nb", "1a", 0, 0, 0], ["Ni", "1c", 0.5, 0.5, 0], ["Ni", "1d", 0.5, 0.5, 0.5], ["Ni", "4i", 0, 0.5, 0.2552], ["Zn", "1b", 0, 0, 0.5]], "relaxed_in": "r²SCAN", "starting_structure": "a calculated one from the Open Quantum Materials Database"}, "values": {"mean_charges_e": {"Nb": 1.29, "Ni": -0.27, "Zn": 0.31}, "charges_of_unlike_sites_e": {"Ni1": -0.4, "Ni2": -0.11, "Ni3": -0.27}, "mean_basin_volumes_Å3": {"Nb": 12.0, "Ni": 11.5, "Zn": 10.6}}, "ground_state": {"method": "r²SCAN", "program": "our DFT code", "energy_above_hull_meV_per_atom": 0, "magnetic_order": "ferromagnetic"}, "notes_on_the_results": {"notes": ["The remaining notes are on the crystal's structure and ground state.", "DFT often gives a metal weak moments that the real one lacks, so this one's may not be real."]}, "run_times": {"this_property": ["Our DFT code, r²SCAN single point with Bader charges (8 atoms, 968 k-points, spin-polarised): 90 s on 4 vCPUs (AMD EPYC)."]}}